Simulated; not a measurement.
{"formula": "Ca4LaY3Se8", "space_group": "R-3m", "property": "relaxed structure and formation energy", "method": {"name": "r²SCAN+rVV10", "program": "dft"}, "notes": ["A learned potential took the relaxation's first steps, and DFT finished it. No distortion of lower symmetry was looked for, except any that an order of spins or orbitals brings, so the crystal may be unstable against one.", "The hull is built from a list of measured and predicted phases of these elements, in the same method. Most of those were relaxed by a learned potential and then loosely by DFT, which in a few left the potential's cell as it was.", "In our tests the cohesive energies of 22 transition metals missed by 0.4 eV per atom on average, and a compound carries its elements' errors in proportion.", "The states at the Fermi level are averaged over about 0.1 eV.", "A label such as Ca1 counts that element's sites, in the structure's order.", "The formation energy is relative to fcc Ca, double hcp La, hcp Y (ferromagnetic in r²SCAN+rVV10, unlike the real metal; the moments lower that metal by about 40 meV per Y atom) and trigonal Se.", "Our list of phases has no other structure of this formula, so none was compared."], "values": {"formation_energy_eV_per_atom": -2.186, "energy_above_hull_meV_per_atom": 34, "cohesive_energy_eV_per_atom": 5.17, "band_gap_eV": 0.0, "states_at_fermi_level_per_eV_per_atom": 0.4, "unenhanced_sommerfeld_coefficient_mJ_per_K2_per_mol_of_atoms": 0.94, "density_g_per_cm3": 4.96, "volume_Å3_per_atom": 25.07, "magnetic_order": "none", "dimensions_of_bonding": 3, "is_polar": false, "nearest_neighbours_Å": {"Ca–Se": 2.87, "Y–Se": 2.91, "La–Se": 2.99}, "neighbours": {"Ca1": "6 Se at 2.87 Å [CaSe₆ octahedron]", "Ca2": "6 Se at 2.94 Å [CaSe₆ octahedron]", "La": "6 Se at 2.99 Å [LaSe₆ octahedron]", "Y": "6 Se at 2.91 Å [YSe₆ octahedron]", "Se1": "3 Y at 2.91 Å and 3 Ca at 2.94 Å", "Se2": "3 Ca (1 at 2.87 and 2 at 2.94 Å), 2 Y at 2.91 Å and 1 La at 2.99 Å"}, "lowest_mixture_of_other_formulas": [{"formula": "CaSe", "space_group": "Fm-3m", "share_of_atoms": 0.375, "formation_energy_eV_per_atom": -2.337, "structure_is_from": "the Materials Project"}, {"formula": "CaY2Se3", "space_group": "P-3m1", "share_of_atoms": 0.375, "formation_energy_eV_per_atom": -2.143, "structure_is_from": "OQMD"}, {"formula": "LaYSe2", "space_group": "R-3m", "share_of_atoms": 0.25, "formation_energy_eV_per_atom": -2.164, "structure_is_by_analogy": true}], "energy_above_that_mixture_meV_per_atom": 34}, "structure": {"cell": {"a": 8.239, "c": 20.473}, "sites": [["Ca", "3a", 0, 0, 0], ["Ca", "9e", 0.5, 0, 0], ["La", "3b", 0, 0, 0.5], ["Y", "9d", 0.5, 0, 0.5], ["Se", "6c", 0, 0, 0.2486], ["Se", "18h", 0.1622, 0.8378, 0.0826]], "relaxed_in": "r²SCAN+rVV10", "before_relaxation": {"source": "a calculated one from the Alexandria database", "space_group": "R-3m", "cell": {"a": 8.291, "c": 20.681}, "sites": [["Ca", "3a", 0, 0, 0], ["Ca", "9e", 0.5, 0, 0], ["La", "3b", 0, 0, 0.5], ["Y", "9d", 0.5, 0, 0.5], ["Se", "6c", 0, 0, 0.2485], ["Se", "18h", 0.1626, 0.8374, 0.0829]]}}, "notes_on_the_results": {"notes": ["Through its 6 Se, Ca1 shares edges with 6 Ca and 6 Y, and corners with 6 La. Through its 6 Se, Ca2 shares edges with 6 Ca, 2 La and 4 Y, and corners with 6 Y. Through its 6 Se, La shares edges with 6 Ca and 6 Y, and corners with 6 Ca. Through its 6 Se, Y shares edges with 6 Ca, 2 La and 4 Y, and corners with 6 Ca.", "No lower state came from starting with parallel or opposed spins. The first, coarse run had moments, which died in the relaxation."], "on_the_method": {"known_error": "On compounds with a large volume per atom in our tests, it missed measured formation enthalpies by 0.06 eV per atom and volumes by 1.7% on average. Its competing phases and elements may have used any of our builds. Put on one zero, their energies agreed within 0.13 meV per atom in nine of ten, but about one magnetic run in fifty ended in another state."}}, "run_times": {"relaxation_and_ground_state": ["The learned potential PET-MAD, first guess at the structure, which DFT may not use (16 atoms): 12 s on 4 vCPUs (AMD EPYC).", "r²SCAN+rVV10 single point, 3 runs (16 atoms): from 13 s (98 k-points, light settings) to 19 s (3×3×3 k-mesh, spin-polarised) on 4 vCPUs (Intel Xeon), summing to 50 s.", "r²SCAN+rVV10 single point, 8 runs: from 7 s (16 atoms, 108 k-points, spin-polarised, light settings) to 36 s (32 atoms, 54 k-points, spin-polarised, light settings) on 16 vCPUs, summing to 2.1 min.", "r²SCAN+rVV10 relaxation, 2 runs (16 atoms, 98 k-points, spin-polarised, 5 steps): 17 to 25 s each on 16 vCPUs (AMD EPYC).", "r²SCAN+rVV10 single point with band energies (16 atoms, 5×5×5 k-mesh, bands at 65 k-points): 23 s on 16 vCPUs (AMD EPYC).", "Together these used 55 vCPU-minutes."]}}